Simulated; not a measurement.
{"formula": "Ca11InSb9", "space_group": "Iba2", "property": "surface energy and band edges", "of": {"face": "(0 1 1)", "terminations": ["Ca, with Ca at 0.08 Å, Sb at 0.44 Å, CaInSb2 at 0.72 Å, 2 Ca at 1.18 Å, Sb at 1.38 Å, Sb at 1.90 Å, Ca at 2.53 Å, Ca at 2.62 Å and Sb at 2.92 Å beneath it as cut", "Sb, with 3 Ca at 0.74 Å, Sb at 0.86 Å, Sb at 1.28 Å and CaSb at 1.42 Å beneath it as cut"]}, "method": {"name": "r²SCAN+rVV10 on a slab, with HSE06 for the band edges that are marked so", "program": "dft", "known_error": "We haven't tested such a face's values against measurement."}, "notes": ["The slab's two sides differ, so its energy and stress are their means, and any pair of numbers is in the order of the terminations.", "The slab is bare and stoichiometric. A learned potential (PET-OMat) chose its cut and starting positions, from which r²SCAN+rVV10 relaxed it, with its middle held. A reconstruction may have been missed.", "The values leave out spin–orbit coupling.", "The remaining notes are on the crystal's structure and ground state.", "Without spin–orbit coupling, a narrow gap in r²SCAN+rVV10 of a compound of Sb, Te, Hg or Tl can be too wide as well as too narrow."], "caution": "Some of these results are doubtful; see the notes after them.", "structure": {"cell": {"a": 11.833, "b": 12.521, "c": 16.728}, "sites": [["Ca", "4a", 0, 0, 0], ["Ca", "8c", 0.073, 0.2779, 0.0173], ["Ca", "8c", 0.088, 0.2733, 0.3351], ["Ca", "8c", 0.1632, 0.1765, 0.6763], ["Ca", "8c", 0.1836, 0.4431, 0.8039], ["Ca", "8c", 0.1826, 0.447, 0.5463], ["In", "4a", 0, 0, 0.2833], ["Sb", "4b", 0, 0.5, 0.424], ["Sb", "8c", 0.0356, 0.3914, 0.1784], ["Sb", "8c", 0.1352, 0.1189, 0.1705], ["Sb", "8c", 0.1512, 0.1431, 0.8664], ["Sb", "8c", 0.1753, 0.1769, 0.4938]], "relaxed_in": "r²SCAN+rVV10", "starting_structure": "a calculated one from the Materials Project", "slab": {"atoms": 126, "thickness_A": 30.1, "surface_cell": {"a": 11.83, "b": 12.01, "gamma": 60.5}}}, "values": {"mean_surface_energy_J_per_m2": 0.84, "ionisation_energy_eV": null, "electron_affinity_eV": null, "mean_tensile_surface_stress_averaged_over_directions_N_per_m": 0.6, "outer_atoms_move_out_from_slab_middle_A": [{"Ca": -0.39}, {"Sb": 0.02}]}, "ground_state": {"method": "r²SCAN+rVV10", "program": "dft", "energy_above_hull_meV_per_atom": 0, "magnetic_order": "none"}, "notes_on_the_results": {"notes": ["Once relaxed, the slab seems to have an electric field inside, which tilts its levels from one face to the other. So its levels are unreliable, and aren't given as values.", "The slab has a gap of at most 0.3 eV, because its faces have states of their own or charge passes between them. Moments or a larger reconstruction could widen the gap and lower the energy.", "The cut breaks 15.4 Ca–Sb (3.04 to 3.57 Å) and 0.8 In–Sb (2.89 Å) bonds per nm², besides 6.5 Ca–Ca (3.60 to 3.97 Å), 2.4 Ca–Sb (3.77 to 3.92 Å) and 1.6 Ca–In (3.62 to 3.68 Å) contacts, for the two new faces together.", "Another cut of this face, which the learned potential puts about as low or lower, wasn't calculated to the end or failed a check."]}, "run_times": {"this_property": ["The learned potential PET-OMat, first guess at the structure, which DFT may not use (42 atoms): 7 s on 4 vCPUs (Intel Xeon).", "The learned potential PET-OMat, screening and relaxations of candidate slabs, 3 runs (at most 128 atoms): from 82 s (1 face) to 5.5 min (12 faces) on 16 vCPUs, summing to 8.2 min.", "r²SCAN+rVV10 relaxation in a fixed cell, 6 runs (cell with vacuum): from 82 s (126 atoms, 2 k-points, 7 steps) to 5.3 min (126 atoms, 4 k-points, 7 steps) on 16 vCPUs, summing to 18 min.", "r²SCAN+rVV10 relaxation in a fixed cell (126 atoms, 12 k-points, cell with vacuum, 5 steps): 6.5 min on 32 vCPUs (Intel Xeon).", "r²SCAN+rVV10 single point, 20 runs: from 12 s (42 atoms, 12 k-points) to 6.9 min (126 atoms, 9 k-points, cell with vacuum) on 16 vCPUs, summing to 50 min.", "r²SCAN+rVV10 single point, 5 runs (126 atoms, 25 k-points, cell with vacuum): 5.5 to 11 min each on 32 vCPUs (Intel Xeon), summing to 44 min.", "r²SCAN+rVV10 single point with band energies, 4 runs: from 17 s (42 atoms, 2×2×2 k-mesh, bands at 1 k-point) to 16 min (126 atoms, 9 k-points, bands at 14 k-points, cell with vacuum) on 16 vCPUs (Intel Xeon), summing to 31 min.", "r²SCAN+rVV10 single point with band energies (126 atoms, 25 k-points, bands at 14 k-points, cell with vacuum): 9.4 min on 32 vCPUs (AMD EPYC).", "HSE06 single point with band energies (42 atoms, 4 k-points, bands at 3 k-points): 75 s on 32 vCPUs (Intel Xeon).", "HSE06 single point, 3 runs (84 atoms, cell with vacuum): from 9.6 min to 13 min (both of those: 4 k-points) on 16 vCPUs (Intel Xeon), summing to 34 min.", "Together these used 71 vCPU-hours.", "These runs were for 5 cuts of its faces together."]}}